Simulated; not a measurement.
{"fragment": "Ta(CH3)2(NH)Cl", "formula": "TaC2H7NCl", "face": "ε-TaN(10-11)", "about": "Part of a network of reactions for the thermal atomic layer deposition of TaN on itself. The slab was cut from the crystal at rev-vdW-DF2's lattice (a = 5.210, c = 2.913 Å), and is 9.2 Å thick, with its lowest 58% of atoms held and N outermost. In rev-vdW-DF2 it had the lowest surface energy of 12 endings with the film's own formula, of 4 low-index faces that aren't polar, each in its smallest cell. In rev-vdW-DF2's tests of this slab with Cl, CO and an adatom, a finer k-mesh than the energies' moved an energy of adsorption by up to 0.02 eV (0.7%), a wider cell (where the site was the same) by 0.006 eV (0.3%), and more held layers by 0.03 eV (1.1%), where the percentages are of those energies' mean size. Vibrations are taken on a rigid slab, so by the reduced mass the stretch of a bond to one of its N, other than H's, can be a quarter or more too low. The film is taken to be this form of the crystal, though it may grow in another, or be amorphous.", "method": "Plane-wave PAW DFT. rev-vdW-DF2 made the structures and vibrations, from starts that learned potentials proposed, and r²SCAN+rVV10, optB88-vdW and RPBE are single points on those structures. optB88-vdW is close kin to rev-vdW-DF2, so their agreement shows little, and RPBE has no dispersion, so it binds large fragments too weakly. A star marks what is adsorbed. Each fragment is alone in its cell on a clean face, where a film that grows is crowded and rough. Energies are electronic, with no zero-point energy unless they say so. The slab is Ta48N48, with its lowest 56 atoms held, in a cell of 1.12 nm² by 27.5 Å, with a dipole correction. Its k-mesh is 2×2 shifted for structures and 3×3 shifted for energies, which are extrapolated from a Gaussian smearing of 0.2 eV. Each energy had a search for lower electronic states. rev-vdW-DF2's also tested for a magnet, and the other methods have spin only where it found one. Free molecules and solids were relaxed in rev-vdW-DF2 too, in cells and meshes of their own, and each method has one cutoff for them and the slab. Atoms count as bonded within 1.22 times the sum of their covalent radii plus 0.1 Å, and hollows of different stacking aren't told apart. Wavenumbers are with the slab held still, so by the reduced mass the stretch of a bond to one of its atoms is too low, by up to about half where that atom is much the lighter.", "search": "The learned potential PET-MAD relaxed 112 starts, which were made by docking it at random sites. It then tried 96 changes to the lowest. Another learned potential relaxed 144 more starts. DFT relaxed 5 of the proposed structures.", "known_errors": ["Against 9 binding energies of H, O and small molecules on Ru, Rh and Ir, derived from measurements, the mean absolute error was 0.33 eV (29% of the mean size) in rev-vdW-DF2, 0.49 (43%) in r²SCAN+rVV10, 0.33 (29%) in optB88-vdW and 0.29 (25%) in RPBE. In rev-vdW-DF2, all of them were too strong. RPBE's error is mostly that of NH₃ and two alkanes, which it binds too weakly or not at all. In rev-vdW-DF2, 7 differences between them of over 0.2 eV (0.61 on average) were 25% off, and 100% had the right sign. So rev-vdW-DF2 missed our pass mark (0.2 eV and 25%, with differences under 50% off and 85% right in sign). Trends between faces are barely tested. No measured case had a halogen, a precursor or a large ligand, or was on Mo or a compound.", "In all 26 whole reactions that were checked against tabulated enthalpies (of metal halides, carbonyls and RuO₄), all four methods put the way from the gaseous precursor to the film too far uphill, by a mean 1.6 to 1.9 eV a molecule (47% to 57% of the mean size). Their spread doesn't show this error, and how it's shared among the steps is unknown.", "A random 75 early fragments were searched again, about three times as hard and from another seed. In rev-vdW-DF2 that found a state over 0.1 eV lower (3% of a mean formation energy) in 6 of them, by at most 0.8 eV. The larger ones among them had had about 50 to 65 starts on PET-MAD, where later ones have 112."], "first_starts_that_became_something_else_on_PET-MAD": {"Ta(CH3)2(NH)* + Cl*": 27, "Ta(CH3)(NH)Cl* + CH3*": 9}, "formation_energy_eV": {"reaction": "Ta(solid) + 2 CH4(g) + HCl(g) + NH3(g) → Ta(CH3)2(NH)Cl* + 2.5 H2(g)", "rev-vdW-DF2": -3.54, "r²SCAN+rVV10": -3.93, "optB88-vdW": -3.84, "RPBE": -2.0, "range": "1.93 eV, 58% of their mean size (0.39 eV without RPBE)", "signs": "agree"}, "in_rev-vdW-DF2": {"bonded": "Ta to 1 N and 4 Ta; C to 1 Ta; H to 1 Ta; N to 2 Ta", "bonds_to_the_slab_Å": {"Ta1–N(s)": [2.25], "Ta1–Ta(s)": [2.91, 3.02, 3.33, 3.35], "C6–Ta(s)": [2.37], "H8–Ta(s)": [2.12], "N11–Ta(s)": [2.1, 2.31]}, "own_bonds_Å": {"Ta1–C2": 2.17, "Ta1–C6": 2.29, "C6–H8": 1.14, "Ta1–Cl10": 2.38, "Ta1–N11": 2.08}, "bader_charge_e": -0.74, "bader_charges_e": {"Ta1": 1.87, "C2": -0.42, "C6": -0.57, "Cl10": -0.6, "N11": -1.43}, "work_function_eV": {"clean": 4.28, "with_it": 4.77}, "d_band_centre_of_the_bonded_atoms_when_clean_eV": 0.9, "largest_move_of_a_slab_atom_Å": 0.21, "wavenumbers_cm-1": "56 81 101 114 129 136 152 213 242 273 303 309 356 417 475 534 546 559 607 666 693 805 900 1131 1273 1299 1360 1369 1407 2517 2887 2919 2960 2994 3022 3334", "poses_and_their_eV_above_it_on_the_structures_mesh": [["Ta to 1 N and 4 Ta; C to 1 Ta; H to 1 Ta; N to 2 Ta", 0.0], ["Ta to 1 N and 4 Ta; Cl to 1 Ta; N to 2 Ta", 0.08], ["Ta to 1 N and 4 Ta; C to 1 Ta; H to 1 Ta; N to 2 Ta", 0.09], ["Ta to 2 N and 4 Ta; C to 1 Ta; Cl to 1 Ta; N to 2 Ta", 0.47]], "structure_Å": "Ta1 0.00 0.00 1.44; C2 1.92 0.62 2.25; H3 2.10 -0.08 3.09; H4 2.77 0.56 1.55; H5 1.86 1.63 2.68; C6 -0.84 -2.09 1.82; H7 -1.86 -1.95 2.20; H8 -0.85 -3.15 1.39; H9 -0.16 -2.25 2.68; Cl10 -0.88 0.44 3.61; N11 -1.35 1.47 0.88; H12 -2.02 1.82 1.57; Ta(s) 0.94 0.28 -1.30; Ta(s) -2.48 0.30 -0.76; Ta(s) -0.34 2.73 -0.47; Ta(s) -0.39 -2.29 -0.50; N(s) 1.31 -1.25 0.10"}, "doubts": ["Some of these results are doubtful; see the notes after them."], "notes_on_the_results": {"doubts": ["In DFT 1 of its 5 starts didn't stay whole, and the lowest of those became Ta(CH3)2(NH)* + Cl*, so this minimum may be a high and short-lived one, whose energy is no guide to how strongly the face binds it."]}, "run_times": ["a search for a fragment's poses with the learned potential PET-MAD (108 atoms): 1,264 s on 16 vCPUs (AMD EPYC).", "relaxations with a learned potential, and not DFT (108 atoms): 36 s on one shared H100.", "rev-vdW-DF2 relaxation of a slab, 6 runs (96 to 108 atoms): 72 to 776 s each on 16 vCPUs (AMD EPYC, Intel Xeon).", "rev-vdW-DF2 single point on a slab, with a search for lower electronic states, 2 runs (96 atoms): 88 to 674 s each on 16 vCPUs (AMD EPYC, Intel Xeon).", "r²SCAN+rVV10 single point on a slab, with a search for lower electronic states, 2 runs (96 to 108 atoms): 280 to 418 s each on 16 vCPUs (AMD EPYC, Intel Xeon).", "optB88-vdW single point on a slab, with a search for lower electronic states, 2 runs (96 to 108 atoms): 127 to 200 s each on 16 vCPUs (Intel Xeon).", "RPBE single point on a slab, with a search for lower electronic states, 2 runs (96 to 108 atoms): 103 to 128 s each on 16 vCPUs (Intel Xeon).", "a run of the DFT code that needed more memory, 2 runs (108 atoms): 841 to 879 s each on 16 vCPUs (Intel Xeon).", "rev-vdW-DF2 single point on a slab, with a search for lower electronic states, 2 runs (108 atoms): 476 to 634 s each on 32 vCPUs (AMD EPYC, Intel Xeon).", "rev-vdW-DF2 force constants of an adsorbate by finite differences in the DFT code, 2 runs (108 atoms): 1,321 to 1,784 s each on 16 vCPUs (AMD EPYC, Intel Xeon)."]}